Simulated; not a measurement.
{"formula": "La3NiPt8", "space_group": "Cm", "property": "magnetic ground state among collinear orders", "method": {"name": "r²SCAN", "program": "dft", "known_error": "On metals of V to Ni other than oxides and halides in our tests, it told rightly whether a magnet has a net moment or is an antiferromagnet in 82 of 96, made strong magnets' net moments 14% too large on average, and gave moments to 13 of 22 that have no magnetic order. Its competing phases and elements may have used any of our builds. Put on one zero, their energies agreed within 0.13 meV per atom in nine of ten, but about one magnetic run in fifty ended in another state."}, "notes": ["The moments are spins alone, and a site's is that within a sphere whose radius is about 0.4 of its atom's shortest bond.", "The values with spin–orbit coupling rest on a further run, with no atom moved and the spins started along c. All the others leave it out.", "Plain r²SCAN's moments in the antiferromagnetic metals that we tested were about right where the measured ones are large, but 1 to 2 μB too high where those are about 2 μB or less. Plain r²SCAN also gives moments, small or large, to many metals that have no magnetic order."], "caution": "Some of these results are doubtful; see the notes after them.", "values": {"magnetic_order": "antiferromagnetic", "kind_of_order_is_decided_in_this_method": false, "net_moment_μB_per_formula_unit": 0.0, "site_moments_μB": {"Ni": [0.9, -0.9]}, "with_spin_orbit": {"sizes_of_spin_moments_μB": {"Ni": 0.89}}, "without_it_on_the_same_k_points": {"sizes_of_spin_moments_μB": {"Ni": 0.91}}, "list_of_orders_from_another_structure_or_filling": [{"order": "the ground state's order (spins opposed in 2/3 of the Ni–Ni pairs at 5.46 Å and 2/3 at 9.47 Å)", "energy_meV_per_magnetic_atom": -29}, {"order": "spins opposed in 2/3 of the Ni–Ni pairs at 5.46 Å and 1/3 at 9.47 Å", "energy_meV_per_magnetic_atom": -16.1}, {"order": "parallel spins", "energy_meV_per_magnetic_atom": 0}, {"order": "spins opposed in none of the Ni–Ni pairs at 5.46 Å and all at 9.47 Å", "energy_meV_per_magnetic_atom": 1.7}]}, "structure": {"cell": {"a": 9.427, "b": 5.492, "c": 9.511, "beta": 110.26}, "sites": [["La", "2a", 0, 0, 0], ["La", "2a", 0.1375, 0, 0.3904], ["La", "2a", 0.5384, 0, 0.564], ["Ni", "2a", 0.6189, 0, 0.9575], ["Pt", "2a", 0.0883, 0, 0.7076], ["Pt", "2a", 0.3305, 0, 0.9564], ["Pt", "2a", 0.5715, 0, 0.2177], ["Pt", "2a", 0.8318, 0, 0.4587], ["Pt", "4b", 0.3157, 0.2516, 0.2001], ["Pt", "4b", 0.3407, 0.2455, 0.7111]], "relaxed_in": "r²SCAN", "starting_structure": "a calculated one from the Alexandria database"}, "ground_state": {"method": "r²SCAN", "program": "dft", "energy_above_hull_meV_per_atom": 78}, "notes_on_the_results": {"notes": ["By their coarse meshes of k-points, the list's energies can be several meV off.", "The crystal's relaxation began in space group R3m with 12 atoms in the primitive cell, and didn't keep that symmetry.", "The magnetic order is undecided, since the lowest states are too close to rank with confidence. One of them has a net moment of 0.9 μB per formula unit, and the values are for another. Spins are opposed in all of the Ni–Ni pairs at 5.46 Å and in none at 5.49 Å. The spins form alternating (100) layers, 4.4 Å apart.", "This is the lowest state found from five collinear starts. The list's distances and energies, per Ni, are from rougher runs with fewer k-points, on the structure to which parallel spins first relaxed. With the two compared states relaxed and with the full k-points, this state lies 3.1 meV per Ni below parallel spins. The list leaves out the state without moments, which lies at +91.", "Parallel spins gain 54 meV per Ni by a distortion that changes the crystal's symmetry, to which an opposed order led, and the comparison allows for that.", "The list is from before parallel spins gained 54 meV per Ni, so its differences hold much of that gain, and aren't couplings of the spins."]}}